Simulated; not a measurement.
{"formula": "PtCu3", "space_group": "Pm-3m", "property": "relaxed structure and ground state", "method": {"name": "PBEsol", "program": "VASP 6.6.1", "in_general": "The crystal is relaxed with density functional theory in VASP, a plane-wave PAW code, using PBEsol, a GGA functional, with spin. DFT starts from a learned potential's guess (PET-MAD or PET-OMat) where that lies near the starting structure, and from the starting structure too where the guess goes far. A few collinear magnetic orders are tried wherever a moment survives, and the relaxation keeps the starting symmetry unless such an order lowers it. All this is at 0 K, for perfectly ordered crystals, without zero-point energy, spin–orbit coupling, a Hubbard U or long-range dispersion forces. VASP gives the energies, forces and stresses, and our own optimiser moves the atoms and the cell, with the stress corrected for the finite cutoff."}, "structure": {"cell": {"a": 3.669}, "sites": [["Pt", "1a", 0, 0, 0], ["Cu", "3c", 0, 0.5, 0.5]], "relaxed_in": "PBEsol", "starting_structure": "a calculated one from the Materials Project", "before_relaxation": {"space_group": "Pm-3m", "cell": {"a": 3.683}, "sites": [["Pt", "1a", 0, 0, 0], ["Cu", "3c", 0, 0.5, 0.5]]}}, "values": {"volume_Å3_per_atom": 12.35, "density_g_per_cm3": 12.97, "formation_energy_eV_per_atom": -0.133, "band_gap_eV": 0.0, "magnetic_order": "none"}, "notes_on_the_results": {"notes": ["Relaxed PtCu₃: space group Pm-3m, 4 atoms in the primitive cell, 12.35 Å³ per atom, 12.97 g/cm³", "Neighbours: Pt has 12 Cu at 2.59 Å [cuboctahedron]. Cu has 4 Pt at 2.59 Å and 8 Cu at 2.59 Å [cuboctahedron]. The shortest Pt–Pt distance is 3.67 Å.", "Formation energy: −0.133 eV per atom, from fcc Pt (space group Fm-3m) and fcc Cu (space group Fm-3m).", "Magnetism: no moments. No lower state came from starting with parallel spins.", "Band gap (PBEsol): none, so it is a metal. The density of states at the Fermi level, averaged over about 0.1 eV, is 0.43 per eV per atom."]}, "run_times": {"this_calculation": ["VASP, PBEsol single point, 3 runs (4 atoms, light settings): from 12 s (5×5×5 k-mesh, spin-polarised) to 44 s (500 k-points, spin-polarised) on 16 vCPUs, summing to 91 s.", "The learned potential PET-OMat, finite-difference Hessian to precondition DFT's relaxation, 2 runs (4 atoms): 8 s each on 4 vCPUs (AMD EPYC).", "VASP, PBEsol relaxation, 2 runs (4 atoms, 3 steps): 22 s (500 k-points) and 50 s (2,000 k-points) on 16 vCPUs.", "VASP, PBEsol single point with band energies (4 atoms, 864 k-points, bands at 91 k-points): 13 s on 16 vCPUs (Intel Xeon).", "Together these used 48 vCPU-minutes."]}}